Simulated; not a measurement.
{"material": "amorphous La₀.₆B₀.₄O₁.₅ on GaN", "family": "amorphous insulators on GaN and silicon carbide", "design": {"channel": "GaN", "host": "La", "guest": "B", "share": 0.4, "nitrogen": 0}, "what": "one periodic stack of amorphous La₀.₆B₀.₄O₁.₅ and GaN(0001), with two interfaces", "formula": "Ga120La25B17H18N120O72", "method": "Quenched from the melt with the learned potential PET-MAD, and partly relaxed in r²SCAN with the channel's inner planes held. The barriers use this stack's line-up, HSE06 edges for the channel, and dielectric-dependent PBE0 edges for the vibrating glass. The channel is two mirrored halves, whose backs are capped with hydrogen and face each other across a gap.", "check_against_measurements": {"summary": "Barriers for holes were compared with 18 photoemission values from three groups, mostly of simple oxides on GaN. A change of insulator within one group's values was 0.63 eV off, against 1.03 eV for predicting no change, but among the metal oxides alone it was hardly better than predicting no change. Barriers for electrons failed the same check (1.6 eV off, no better than no change), and oxynitrides, the interface's own dipole and the other properties are unchecked.", "properties": {"barrier for holes": {"bar": "missed, with an error in a change of 0.63 eV, where 0.5 was allowed and predicting no change gives 1.03", "least_change_taken_as_resolved": "0.65 eV"}}, "failed": {"barrier for electrons": "an error in a change of 1.63 eV, against a bar of 0.50 and 1.60 for predicting no change"}}, "known_limit": "Against 12 measured cases on GaN and SiC, ten of this method's conduction edges were within about 0.8 eV, as often high as low. MgO's was about 3 eV too low, and that of an oxide of Al and Ti 1.5 eV too high. So a change in the barrier for electrons between insulators was no better than predicting none.", "caveats": ["By our own rule, a cell is partly crystallised if its cations' strongest Bragg peak is over half a perfect crystal's. Glassy ones have 0.15 to 0.4 of it, and some lie between.", "The hybrid's gaps of these glasses can miss those of real films by about 2 eV either way. Silica's is 9.9 eV against a measured 8.9 (Afanas'ev and Stesmans, 2000), and MgO's barriers on GaN are 2.3 eV for holes and 0.1 for electrons, against a measured 1.2 and 2.8 (Supardan and colleagues, 2019)."], "against_photoemission": "This very pair wasn't compared. In the check's La₂O₃ on GaN, the barrier for holes is 0.97 eV below one group's measured value. This design may miss by another amount.", "quench_ps": 14.1, "partly_crystallised": false, "strongest_bragg_peak_of_the_cations": 0.215, "barriers_ev": {"electrons": 2.82, "holes": 0.432}, "r2scan_gap_at_one_k_point_ev": 2.074, "largest_force_left_ev_angstrom": 0.08, "structure_from_learned_potential": {"lattice_angstrom": [[9.567, 5.524, 0.0], [-9.567, 5.524, 0.0], [0.0, 0.0, 45.893]], "sites_fractional": [["Ga", 0.005, 0.5042, 0.6116], ["Ga", 0.1655, 0.8353, 0.6101], ["Ga", 0.003, 0.9962, 0.6106], ["Ga", 0.1684, 0.3313, 0.6112], ["Ga", 0.3294, 0.6653, 0.6102], ["Ga", 0.3363, 0.1671, 0.6097], ["Ga", 0.4982, 0.4953, 0.6094], ["Ga", 0.6683, 0.8339, 0.6087], ["Ga", 0.4986, 0.0015, 0.613], ["Ga", 0.6709, 0.3375, 0.6122], ["Ga", 0.8414, 0.6726, 0.6091], ["Ga", 0.8322, 0.1572, 0.6099], ["N", 0.1676, 0.6696, 0.5965], ["N", 0.3341, 0.0005, 0.5971], ["N", 0.167, 0.1656, 0.597], ["N", 0.3323, 0.4995, 0.5969], ["N", 0.4984, 0.833, 0.5981], ["N", 0.5041, 0.3332, 0.5964], ["N", 0.6661, 0.6637, 0.5982], ["N", 0.837, 0.9962, 0.5959], ["N", 0.6694, 0.1672, 0.5983], ["N", 0.8385, 0.5025, 0.5975], ["N", 0.0031, 0.8356, 0.5945], ["N", 0.9999, 0.331, 0.5995], ["Ga", 0.1665, 0.6673, 0.5543], ["Ga", 0.3335, 0.9999, 0.5546], ["Ga", 0.1664, 0.1662, 0.5545], ["Ga", 0.3329, 0.4999, 0.5543], ["Ga", 0.4992, 0.8338, 0.5549], ["Ga", 0.5009, 0.333, 0.5542], ["Ga", 0.6667, 0.666, 0.5545], ["Ga", 0.8346, 0.9997, 0.5538], ["Ga", 0.6665, 0.1667, 0.5553], ["Ga", 0.834, 0.4999, 0.5548], ["Ga", 0.0008, 0.8341, 0.5533], ["Ga", 0.0002, 0.3332, 0.5552], ["N", 0.0, 0.5, 0.5408], ["N", 0.1667, 0.8333, 0.5408], ["N", 0.0, 0.0, 0.5408], ["N", 0.1667, 0.3333, 0.5408], ["N", 0.3333, 0.6667, 0.5408], ["N", 0.3333, 0.1667, 0.5408], ["N", 0.5, 0.5, 0.5408], ["N", 0.6667, 0.8333, 0.5408], ["N", 0.5, 0.0, 0.5408], ["N", 0.6667, 0.3333, 0.5408], ["N", 0.8333, 0.6667, 0.5408], ["N", 0.8333, 0.1667, 0.5408], ["Ga", 0.0, 0.5, 0.4982], ["Ga", 0.1667, 0.8333, 0.4982], ["Ga", 0.0, 0.0, 0.4982], ["Ga", 0.1667, 0.3333, 0.4982], ["Ga", 0.3333, 0.6667, 0.4982], ["Ga", 0.3333, 0.1667, 0.4982], ["Ga", 0.5, 0.5, 0.4982], ["Ga", 0.6667, 0.8333, 0.4982], ["Ga", 0.5, 0.0, 0.4982], ["Ga", 0.6667, 0.3333, 0.4982], ["Ga", 0.8333, 0.6667, 0.4982], ["Ga", 0.8333, 0.1667, 0.4982], ["N", 0.1667, 0.6667, 0.4842], ["N", 0.3333, 1.0, 0.4842], ["N", 0.1667, 0.1667, 0.4842], ["N", 0.3333, 0.5, 0.4842], ["N", 0.5, 0.8333, 0.4842], ["N", 0.5, 0.3333, 0.4842], ["N", 0.6667, 0.6667, 0.4842], ["N", 0.8333, 1.0, 0.4842], ["N", 0.6667, 0.1667, 0.4842], ["N", 0.8333, 0.5, 0.4842], ["N", 0.0, 0.8333, 0.4842], ["N", 1.0, 0.3333, 0.4842], ["Ga", 0.1667, 0.6667, 0.4416], ["Ga", 0.3333, 1.0, 0.4416], ["Ga", 0.1667, 0.1667, 0.4416], ["Ga", 0.3333, 0.5, 0.4416], ["Ga", 0.5, 0.8333, 0.4416], ["Ga", 0.5, 0.3333, 0.4416], ["Ga", 0.6667, 0.6667, 0.4416], ["Ga", 0.8333, 1.0, 0.4416], ["Ga", 0.6667, 0.1667, 0.4416], ["Ga", 0.8333, 0.5, 0.4416], ["Ga", 0.0, 0.8333, 0.4416], ["Ga", 1.0, 0.3333, 0.4416], ["N", 0.0, 0.5, 0.4276], ["N", 0.1667, 0.8333, 0.4276], ["N", 0.0, 0.0, 0.4276], ["N", 0.1667, 0.3333, 0.4276], ["N", 0.3333, 0.6667, 0.4276], ["N", 0.3333, 0.1667, 0.4276], ["N", 0.5, 0.5, 0.4276], ["N", 0.6667, 0.8333, 0.4276], ["N", 0.5, 0.0, 0.4276], ["N", 0.6667, 0.3333, 0.4276], ["N", 0.8333, 0.6667, 0.4276], ["N", 0.8333, 0.1667, 0.4276], ["Ga", 0.0, 0.5, 0.385], ["Ga", 0.1667, 0.8333, 0.385], ["Ga", 0.0, 0.0, 0.385], ["Ga", 0.1667, 0.3333, 0.385], ["Ga", 0.3333, 0.6667, 0.385], ["Ga", 0.3333, 0.1667, 0.385], ["Ga", 0.5, 0.5, 0.385], ["Ga", 0.6667, 0.8333, 0.385], ["Ga", 0.5, 0.0, 0.385], ["Ga", 0.6667, 0.3333, 0.385], ["Ga", 0.8333, 0.6667, 0.385], ["Ga", 0.8333, 0.1667, 0.385], ["N", 0.1667, 0.6667, 0.3711], ["N", 0.3333, 1.0, 0.3711], ["N", 0.1667, 0.1667, 0.3711], ["N", 0.3333, 0.5, 0.3711], ["N", 0.5, 0.8333, 0.3711], ["N", 0.5, 0.3333, 0.3711], ["N", 0.6667, 0.6667, 0.3711], ["N", 0.8333, 1.0, 0.3711], ["N", 0.6667, 0.1667, 0.3711], ["N", 0.8333, 0.5, 0.3711], ["N", 0.0, 0.8333, 0.3711], ["N", 1.0, 0.3333, 0.3711], ["H", 0.3333, 1.0, 0.3488], ["H", 0.1667, 0.1667, 0.3488], ["H", 0.3333, 0.5, 0.3488], ["H", 0.5, 0.8333, 0.3488], ["H", 0.6667, 0.6667, 0.3488], ["H", 0.6667, 0.1667, 0.3488], ["H", 0.8333, 0.5, 0.3488], ["H", 0.0, 0.8333, 0.3488], ["H", 1.0, 0.3333, 0.3488], ["Ga", 0.9998, 0.4949, 0.0014], ["Ga", 0.166, 0.829, 0.0007], ["Ga", 0.9919, 0.9942, 0.0035], ["Ga", 0.1686, 0.3279, 0.9999], ["Ga", 0.3331, 0.6608, 0.0016], ["Ga", 0.3218, 0.1514, 0.9987], ["Ga", 0.4982, 0.5016, 0.0021], ["Ga", 0.666, 0.8333, 0.0013], ["Ga", 0.4978, 0.9914, 0.9976], ["Ga", 0.6621, 0.3274, 0.9987], ["Ga", 0.8364, 0.6616, 0.0003], ["Ga", 0.8332, 0.166, 0.0004], ["N", 0.1668, 0.6632, 0.0143], ["N", 0.3331, 0.9931, 0.0133], ["N", 0.162, 0.1596, 0.0143], ["N", 0.3302, 0.4946, 0.0155], ["N", 0.4985, 0.828, 0.0143], ["N", 0.4928, 0.3272, 0.0119], ["N", 0.6709, 0.6657, 0.0134], ["N", 0.8287, 0.9997, 0.0157], ["N", 0.6621, 0.1618, 0.0127], ["N", 0.8296, 0.4915, 0.0139], ["N", 0.0003, 0.8294, 0.0147], ["N", 0.0027, 0.3315, 0.0139], ["Ga", 0.167, 0.6664, 0.057], ["Ga", 0.3339, 0.9993, 0.0563], ["Ga", 0.1669, 0.1665, 0.0568], ["Ga", 0.3325, 0.4992, 0.0574], ["Ga", 0.4999, 0.8333, 0.0567], ["Ga", 0.4989, 0.3319, 0.0558], ["Ga", 0.6678, 0.667, 0.0567], ["Ga", 0.8325, 0.0005, 0.0576], ["Ga", 0.6657, 0.1658, 0.0559], ["Ga", 0.8324, 0.4984, 0.0567], ["Ga", 0.0004, 0.8325, 0.0572], ["Ga", 0.0007, 0.3331, 0.0567], ["N", 0.0, 0.5, 0.0705], ["N", 0.1667, 0.8333, 0.0705], ["N", 0.0, 0.0, 0.0705], ["N", 0.1667, 0.3333, 0.0705], ["N", 0.3333, 0.6667, 0.0705], ["N", 0.3333, 0.1667, 0.0705], ["N", 0.5, 0.5, 0.0705], ["N", 0.6667, 0.8333, 0.0705], ["N", 0.5, 0.0, 0.0705], ["N", 0.6667, 0.3333, 0.0705], ["N", 0.8333, 0.6667, 0.0705], ["N", 0.8333, 0.1667, 0.0705], ["Ga", 0.0, 0.5, 0.1132], ["Ga", 0.1667, 0.8333, 0.1132], ["Ga", 0.0, 0.0, 0.1132], ["Ga", 0.1667, 0.3333, 0.1132], ["Ga", 0.3333, 0.6667, 0.1132], ["Ga", 0.3333, 0.1667, 0.1132], ["Ga", 0.5, 0.5, 0.1132], ["Ga", 0.6667, 0.8333, 0.1132], ["Ga", 0.5, 0.0, 0.1132], ["Ga", 0.6667, 0.3333, 0.1132], ["Ga", 0.8333, 0.6667, 0.1132], ["Ga", 0.8333, 0.1667, 0.1132], ["N", 0.1667, 0.6667, 0.1271], ["N", 0.3333, 1.0, 0.1271], ["N", 0.1667, 0.1667, 0.1271], ["N", 0.3333, 0.5, 0.1271], ["N", 0.5, 0.8333, 0.1271], ["N", 0.5, 0.3333, 0.1271], ["N", 0.6667, 0.6667, 0.1271], ["N", 0.8333, 1.0, 0.1271], ["N", 0.6667, 0.1667, 0.1271], ["N", 0.8333, 0.5, 0.1271], ["N", 0.0, 0.8333, 0.1271], ["N", 1.0, 0.3333, 0.1271], ["Ga", 0.1667, 0.6667, 0.1698], ["Ga", 0.3333, 1.0, 0.1698], ["Ga", 0.1667, 0.1667, 0.1698], ["Ga", 0.3333, 0.5, 0.1698], ["Ga", 0.5, 0.8333, 0.1698], ["Ga", 0.5, 0.3333, 0.1698], ["Ga", 0.6667, 0.6667, 0.1698], ["Ga", 0.8333, 1.0, 0.1698], ["Ga", 0.6667, 0.1667, 0.1698], ["Ga", 0.8333, 0.5, 0.1698], ["Ga", 0.0, 0.8333, 0.1698], ["Ga", 1.0, 0.3333, 0.1698], ["N", 0.0, 0.5, 0.1837], ["N", 0.1667, 0.8333, 0.1837], ["N", 0.0, 0.0, 0.1837], ["N", 0.1667, 0.3333, 0.1837], ["N", 0.3333, 0.6667, 0.1837], ["N", 0.3333, 0.1667, 0.1837], ["N", 0.5, 0.5, 0.1837], ["N", 0.6667, 0.8333, 0.1837], ["N", 0.5, 0.0, 0.1837], ["N", 0.6667, 0.3333, 0.1837], ["N", 0.8333, 0.6667, 0.1837], ["N", 0.8333, 0.1667, 0.1837], ["Ga", 0.0, 0.5, 0.2264], ["Ga", 0.1667, 0.8333, 0.2264], ["Ga", 0.0, 0.0, 0.2264], ["Ga", 0.1667, 0.3333, 0.2264], ["Ga", 0.3333, 0.6667, 0.2264], ["Ga", 0.3333, 0.1667, 0.2264], ["Ga", 0.5, 0.5, 0.2264], ["Ga", 0.6667, 0.8333, 0.2264], ["Ga", 0.5, 0.0, 0.2264], ["Ga", 0.6667, 0.3333, 0.2264], ["Ga", 0.8333, 0.6667, 0.2264], ["Ga", 0.8333, 0.1667, 0.2264], ["N", 0.1667, 0.6667, 0.2403], ["N", 0.3333, 1.0, 0.2403], ["N", 0.1667, 0.1667, 0.2403], ["N", 0.3333, 0.5, 0.2403], ["N", 0.5, 0.8333, 0.2403], ["N", 0.5, 0.3333, 0.2403], ["N", 0.6667, 0.6667, 0.2403], ["N", 0.8333, 1.0, 0.2403], ["N", 0.6667, 0.1667, 0.2403], ["N", 0.8333, 0.5, 0.2403], ["N", 0.0, 0.8333, 0.2403], ["N", 1.0, 0.3333, 0.2403], ["H", 0.3333, 1.0, 0.2625], ["H", 0.1667, 0.1667, 0.2625], ["H", 0.3333, 0.5, 0.2625], ["H", 0.5, 0.8333, 0.2625], ["H", 0.6667, 0.6667, 0.2625], ["H", 0.6667, 0.1667, 0.2625], ["H", 0.8333, 0.5, 0.2625], ["H", 0.0, 0.8333, 0.2625], ["H", 1.0, 0.3333, 0.2625], ["O", 0.8537, 0.1884, 0.9609], ["B", 0.5399, 0.4974, 0.7272], ["La", 0.6863, 0.1878, 0.6802], ["O", 0.9413, 0.9513, 0.9645], ["La", 0.7806, 0.6694, 0.7654], ["O", 0.2977, 0.6393, 0.6508], ["B", 0.0053, 0.6513, 0.9588], ["O", 0.7058, 0.8554, 0.7702], ["O", 0.1682, 0.5878, 0.695], ["O", 0.8366, 0.3815, 0.7059], ["O", 0.8258, 0.8393, 0.9224], ["O", 0.4766, 0.0294, 0.9007], ["O", 0.184, 0.3261, 0.9598], ["B", 0.1694, 0.5865, 0.6647], ["La", 0.5973, 0.8085, 0.8175], ["O", 0.014, 0.53, 0.9596], ["O", 0.8849, 0.7171, 0.6479], ["O", 0.2045, 0.1818, 0.9024], ["B", 0.9315, 0.5112, 0.8049], ["O", 0.5617, 0.4391, 0.7512], ["O", 0.1804, 0.3717, 0.8562], ["La", 0.2696, 0.258, 0.7518], ["O", 0.7777, 0.0694, 0.8243], ["B", 0.7032, 0.3793, 0.9318], ["O", 0.8264, 0.4742, 0.7842], ["O", 0.4028, 0.7609, 0.7102], ["O", 0.008, 0.9693, 0.6507], ["O", 0.4909, 0.0215, 0.652], ["O", 0.9205, 0.9204, 0.876], ["La", 0.3656, 0.9751, 0.8571], ["O", 0.8214, 0.1011, 0.6501], ["O", 0.0126, 0.8067, 0.7876], ["B", 0.8334, 0.942, 0.8967], ["O", 0.8253, 0.2291, 0.863], ["O", 0.0592, 0.5378, 0.7944], ["O", 0.3784, 0.2065, 0.7897], ["O", 0.3701, 0.6991, 0.8077], ["La", 0.2393, 0.7952, 0.7797], ["O", 0.9528, 0.6641, 0.7302], ["B", 0.8153, 0.8792, 0.9506], ["O", 0.1585, 0.2871, 0.7931], ["O", 0.0418, 0.5271, 0.6515], ["B", 0.0279, 0.939, 0.7873], ["O", 0.5297, 0.5898, 0.8456], ["O", 0.1881, 0.805, 0.8297], ["O", 0.2266, 0.1476, 0.7063], ["O", 0.6542, 0.4519, 0.9157], ["O", 0.6719, 0.8449, 0.6494], ["O", 0.7308, 0.6796, 0.8143], ["La", 0.9795, 0.4305, 0.7444], ["O", 0.202, 0.3161, 0.6521], ["La", 0.035, 0.1342, 0.6909], ["La", 0.0887, 0.9561, 0.9246], ["La", 0.9278, 0.1244, 0.7787], ["O", 0.6004, 0.4273, 0.8259], ["La", 0.3146, 0.0112, 0.687], ["O", 0.167, 0.8537, 0.8937], ["La", 0.5957, 0.2445, 0.7853], ["O", 0.4286, 0.2857, 0.8798], ["O", 0.6372, 0.3244, 0.9582], ["O", 0.2825, 0.1103, 0.9593], ["O", 0.3397, 0.6423, 0.961], ["O", 0.7845, 0.3352, 0.9176], ["B", 0.2681, 0.6629, 0.7174], ["O", 0.4115, 0.4679, 0.7171], ["O", 0.6571, 0.6049, 0.7124], ["O", 0.2287, 0.1201, 0.8537], ["La", 0.5008, 0.6571, 0.6829], ["B", 0.3332, 0.3261, 0.6527], ["O", 0.6196, 0.1575, 0.8349], ["La", 0.6082, 0.65, 0.8957], ["B", 0.2875, 0.1951, 0.8787], ["La", 0.35, 0.3467, 0.826], ["O", 0.769, 0.1893, 0.7602], ["O", 0.9066, 0.088, 0.9071], ["B", 0.65, 0.5706, 0.836], ["O", 0.3457, 0.2093, 0.6498], ["O", 0.9172, 0.5241, 0.8345], ["B", 0.0122, 0.8427, 0.6591], ["O", 0.8825, 0.6512, 0.961], ["O", 0.9917, 0.9819, 0.8127], ["La", 0.3234, 0.8045, 0.9218], ["O", 0.1414, 0.8476, 0.6496], ["O", 0.7396, 0.975, 0.6935], ["O", 0.0529, 0.0116, 0.7619], ["O", 0.0432, 0.2501, 0.7327], ["La", 0.7075, 0.3731, 0.8676], ["O", 0.4846, 0.5309, 0.9621], ["O", 0.187, 0.8553, 0.7261], ["La", 0.2012, 0.5893, 0.8424], ["La", 0.0046, 0.1483, 0.8553], ["La", 0.404, 0.3137, 0.9345], ["B", 0.744, 0.9699, 0.6641], ["La", 0.6724, 0.0686, 0.9246], ["O", 0.6884, 0.8492, 0.9606], ["La", 0.97, 0.7812, 0.8428], ["O", 0.131, 0.7819, 0.959], ["O", 0.6906, 0.8922, 0.8886], ["O", 0.5169, 0.0929, 0.7141], ["La", 0.5922, 0.9614, 0.7425], ["La", 0.8197, 0.5543, 0.6852], ["O", 0.7419, 0.6015, 0.8627], ["B", 0.0533, 0.7864, 0.7173], ["O", 0.4521, 0.4597, 0.6502], ["O", 0.6933, 0.3667, 0.6514], ["O", 0.4903, 0.961, 0.9584], ["O", 0.4725, 0.978, 0.7795], ["B", 0.3971, 0.5707, 0.9482], ["O", 0.3552, 0.7633, 0.8734], ["O", 0.006, 0.8308, 0.6923], ["B", 0.7394, 0.1495, 0.8409], ["O", 0.2227, 0.6226, 0.7445], ["O", 0.3804, 0.5436, 0.9189], ["La", 0.025, 0.3257, 0.9312]]}, "structure_after_r2scan": {"lattice_angstrom": [[9.567, 5.524, 0.0], [-9.567, 5.524, 0.0], [0.0, 0.0, 45.893]], "sites_fractional": [["Ga", 0.0036, 0.5047, 0.6119], ["Ga", 0.165, 0.8372, 0.6109], ["Ga", 0.0027, 0.9983, 0.6106], ["Ga", 0.1673, 0.333, 0.6116], ["Ga", 0.3277, 0.6665, 0.6106], ["Ga", 0.3357, 0.1697, 0.6104], ["Ga", 0.4981, 0.4979, 0.6104], ["Ga", 0.668, 0.8357, 0.6093], ["Ga", 0.4986, 0.0044, 0.614], ["Ga", 0.6706, 0.3406, 0.6127], ["Ga", 0.8419, 0.6742, 0.6095], ["Ga", 0.8315, 0.1589, 0.6105], ["N", 0.1664, 0.6712, 0.5967], ["N", 0.3339, 0.003, 0.5976], ["N", 0.167, 0.168, 0.597], ["N", 0.3319, 0.5012, 0.5971], ["N", 0.4978, 0.8348, 0.5984], ["N", 0.5035, 0.3357, 0.5968], ["N", 0.6662, 0.6656, 0.5983], ["N", 0.8362, 0.998, 0.596], ["N", 0.6693, 0.1697, 0.5985], ["N", 0.8385, 0.5044, 0.5974], ["N", 0.0033, 0.8374, 0.5946], ["N", 0.9993, 0.3319, 0.5993], ["Ga", 0.1663, 0.6677, 0.5546], ["Ga", 0.3335, 0.0003, 0.5551], ["Ga", 0.1666, 0.1666, 0.5548], ["Ga", 0.3329, 0.5001, 0.5547], ["Ga", 0.499, 0.8341, 0.5553], ["Ga", 0.5009, 0.3334, 0.5546], ["Ga", 0.6666, 0.6661, 0.5549], ["Ga", 0.8345, 0.0, 0.5541], ["Ga", 0.6664, 0.1671, 0.5557], ["Ga", 0.834, 0.5002, 0.555], ["Ga", 0.001, 0.8342, 0.5536], ["Ga", 0.0001, 0.3332, 0.5554], ["N", 0.0, 0.5, 0.5408], ["N", 0.1667, 0.8333, 0.5408], ["N", 0.0, 0.0, 0.5408], ["N", 0.1667, 0.3333, 0.5408], ["N", 0.3333, 0.6667, 0.5408], ["N", 0.3333, 0.1667, 0.5408], ["N", 0.5, 0.5, 0.5408], ["N", 0.6667, 0.8333, 0.5408], ["N", 0.5, 0.0, 0.5408], ["N", 0.6667, 0.3333, 0.5408], ["N", 0.8333, 0.6667, 0.5408], ["N", 0.8333, 0.1667, 0.5408], ["Ga", 0.0, 0.5, 0.4982], ["Ga", 0.1667, 0.8333, 0.4982], ["Ga", 0.0, 0.0, 0.4982], ["Ga", 0.1667, 0.3333, 0.4982], ["Ga", 0.3333, 0.6667, 0.4982], ["Ga", 0.3333, 0.1667, 0.4982], ["Ga", 0.5, 0.5, 0.4982], ["Ga", 0.6667, 0.8333, 0.4982], ["Ga", 0.5, 0.0, 0.4982], ["Ga", 0.6667, 0.3333, 0.4982], ["Ga", 0.8333, 0.6667, 0.4982], ["Ga", 0.8333, 0.1667, 0.4982], ["N", 0.1667, 0.6667, 0.4842], ["N", 0.3333, 1.0, 0.4842], ["N", 0.1667, 0.1667, 0.4842], ["N", 0.3333, 0.5, 0.4842], ["N", 0.5, 0.8333, 0.4842], ["N", 0.5, 0.3333, 0.4842], ["N", 0.6667, 0.6667, 0.4842], ["N", 0.8333, 1.0, 0.4842], ["N", 0.6667, 0.1667, 0.4842], ["N", 0.8333, 0.5, 0.4842], ["N", 0.0, 0.8333, 0.4842], ["N", 1.0, 0.3333, 0.4842], ["Ga", 0.1667, 0.6667, 0.4416], ["Ga", 0.3333, 1.0, 0.4416], ["Ga", 0.1667, 0.1667, 0.4416], ["Ga", 0.3333, 0.5, 0.4416], ["Ga", 0.5, 0.8333, 0.4416], ["Ga", 0.5, 0.3333, 0.4416], ["Ga", 0.6667, 0.6667, 0.4416], ["Ga", 0.8333, 1.0, 0.4416], ["Ga", 0.6667, 0.1667, 0.4416], ["Ga", 0.8333, 0.5, 0.4416], ["Ga", 0.0, 0.8333, 0.4416], ["Ga", 1.0, 0.3333, 0.4416], ["N", 0.0, 0.5, 0.4276], ["N", 0.1667, 0.8333, 0.4276], ["N", 0.0, 0.0, 0.4276], ["N", 0.1667, 0.3333, 0.4276], ["N", 0.3333, 0.6667, 0.4276], ["N", 0.3333, 0.1667, 0.4276], ["N", 0.5, 0.5, 0.4276], ["N", 0.6667, 0.8333, 0.4276], ["N", 0.5, 0.0, 0.4276], ["N", 0.6667, 0.3333, 0.4276], ["N", 0.8333, 0.6667, 0.4276], ["N", 0.8333, 0.1667, 0.4276], ["Ga", 0.0, 0.5, 0.385], ["Ga", 0.1667, 0.8333, 0.385], ["Ga", 0.0, 0.0, 0.385], ["Ga", 0.1667, 0.3333, 0.385], ["Ga", 0.3333, 0.6667, 0.385], ["Ga", 0.3333, 0.1667, 0.385], ["Ga", 0.5, 0.5, 0.385], ["Ga", 0.6667, 0.8333, 0.385], ["Ga", 0.5, 0.0, 0.385], ["Ga", 0.6667, 0.3333, 0.385], ["Ga", 0.8333, 0.6667, 0.385], ["Ga", 0.8333, 0.1667, 0.385], ["N", 0.1667, 0.6667, 0.3711], ["N", 0.3333, 1.0, 0.3711], ["N", 0.1667, 0.1667, 0.3711], ["N", 0.3333, 0.5, 0.3711], ["N", 0.5, 0.8333, 0.3711], ["N", 0.5, 0.3333, 0.3711], ["N", 0.6667, 0.6667, 0.3711], ["N", 0.8333, 1.0, 0.3711], ["N", 0.6667, 0.1667, 0.3711], ["N", 0.8333, 0.5, 0.3711], ["N", 0.0, 0.8333, 0.3711], ["N", 1.0, 0.3333, 0.3711], ["H", 0.3333, 1.0, 0.3488], ["H", 0.1667, 0.1667, 0.3488], ["H", 0.3333, 0.5, 0.3488], ["H", 0.5, 0.8333, 0.3488], ["H", 0.6667, 0.6667, 0.3488], ["H", 0.6667, 0.1667, 0.3488], ["H", 0.8333, 0.5, 0.3488], ["H", 0.0, 0.8333, 0.3488], ["H", 1.0, 0.3333, 0.3488], ["Ga", 0.0009, 0.4985, 0.0008], ["Ga", 0.1669, 0.8329, 0.0004], ["Ga", 0.9927, 0.9971, 0.0033], ["Ga", 0.1693, 0.3313, 0.0001], ["Ga", 0.3332, 0.6646, 0.0016], ["Ga", 0.3231, 0.1553, 0.9984], ["Ga", 0.4984, 0.5055, 0.0022], ["Ga", 0.6671, 0.8361, 0.0011], ["Ga", 0.5001, 0.9955, 0.9973], ["Ga", 0.6638, 0.3317, 0.9983], ["Ga", 0.8368, 0.6647, 0.0002], ["Ga", 0.8348, 0.17, 0.9997], ["N", 0.1672, 0.6669, 0.0144], ["N", 0.3343, 0.9964, 0.0132], ["N", 0.1629, 0.1623, 0.0145], ["N", 0.3309, 0.4986, 0.0158], ["N", 0.4998, 0.8314, 0.0143], ["N", 0.4941, 0.331, 0.0119], ["N", 0.6719, 0.6686, 0.0136], ["N", 0.8296, 0.0033, 0.0156], ["N", 0.6638, 0.1659, 0.0127], ["N", 0.8309, 0.4948, 0.0139], ["N", 0.001, 0.8322, 0.0148], ["N", 0.0035, 0.3353, 0.014], ["Ga", 0.1669, 0.6668, 0.0567], ["Ga", 0.334, 0.9996, 0.056], ["Ga", 0.1669, 0.1667, 0.0567], ["Ga", 0.3324, 0.4997, 0.0574], ["Ga", 0.5001, 0.8339, 0.0565], ["Ga", 0.499, 0.3323, 0.0555], ["Ga", 0.6681, 0.6674, 0.0566], ["Ga", 0.8325, 0.001, 0.0573], ["Ga", 0.666, 0.1663, 0.0555], ["Ga", 0.8326, 0.4987, 0.0564], ["Ga", 0.0004, 0.8329, 0.057], ["Ga", 0.0006, 0.3336, 0.0564], ["N", 0.0, 0.5, 0.0705], ["N", 0.1667, 0.8333, 0.0705], ["N", 0.0, 0.0, 0.0705], ["N", 0.1667, 0.3333, 0.0705], ["N", 0.3333, 0.6667, 0.0705], ["N", 0.3333, 0.1667, 0.0705], ["N", 0.5, 0.5, 0.0705], ["N", 0.6667, 0.8333, 0.0705], ["N", 0.5, 0.0, 0.0705], ["N", 0.6667, 0.3333, 0.0705], ["N", 0.8333, 0.6667, 0.0705], ["N", 0.8333, 0.1667, 0.0705], ["Ga", 0.0, 0.5, 0.1132], ["Ga", 0.1667, 0.8333, 0.1132], ["Ga", 0.0, 0.0, 0.1132], ["Ga", 0.1667, 0.3333, 0.1132], ["Ga", 0.3333, 0.6667, 0.1132], ["Ga", 0.3333, 0.1667, 0.1132], ["Ga", 0.5, 0.5, 0.1132], ["Ga", 0.6667, 0.8333, 0.1132], ["Ga", 0.5, 0.0, 0.1132], ["Ga", 0.6667, 0.3333, 0.1132], ["Ga", 0.8333, 0.6667, 0.1132], ["Ga", 0.8333, 0.1667, 0.1132], ["N", 0.1667, 0.6667, 0.1271], ["N", 0.3333, 1.0, 0.1271], ["N", 0.1667, 0.1667, 0.1271], ["N", 0.3333, 0.5, 0.1271], ["N", 0.5, 0.8333, 0.1271], ["N", 0.5, 0.3333, 0.1271], ["N", 0.6667, 0.6667, 0.1271], ["N", 0.8333, 1.0, 0.1271], ["N", 0.6667, 0.1667, 0.1271], ["N", 0.8333, 0.5, 0.1271], ["N", 0.0, 0.8333, 0.1271], ["N", 1.0, 0.3333, 0.1271], ["Ga", 0.1667, 0.6667, 0.1698], ["Ga", 0.3333, 1.0, 0.1698], ["Ga", 0.1667, 0.1667, 0.1698], ["Ga", 0.3333, 0.5, 0.1698], ["Ga", 0.5, 0.8333, 0.1698], ["Ga", 0.5, 0.3333, 0.1698], ["Ga", 0.6667, 0.6667, 0.1698], ["Ga", 0.8333, 1.0, 0.1698], ["Ga", 0.6667, 0.1667, 0.1698], ["Ga", 0.8333, 0.5, 0.1698], ["Ga", 0.0, 0.8333, 0.1698], ["Ga", 1.0, 0.3333, 0.1698], ["N", 0.0, 0.5, 0.1837], ["N", 0.1667, 0.8333, 0.1837], ["N", 0.0, 0.0, 0.1837], ["N", 0.1667, 0.3333, 0.1837], ["N", 0.3333, 0.6667, 0.1837], ["N", 0.3333, 0.1667, 0.1837], ["N", 0.5, 0.5, 0.1837], ["N", 0.6667, 0.8333, 0.1837], ["N", 0.5, 0.0, 0.1837], ["N", 0.6667, 0.3333, 0.1837], ["N", 0.8333, 0.6667, 0.1837], ["N", 0.8333, 0.1667, 0.1837], ["Ga", 0.0, 0.5, 0.2264], ["Ga", 0.1667, 0.8333, 0.2264], ["Ga", 0.0, 0.0, 0.2264], ["Ga", 0.1667, 0.3333, 0.2264], ["Ga", 0.3333, 0.6667, 0.2264], ["Ga", 0.3333, 0.1667, 0.2264], ["Ga", 0.5, 0.5, 0.2264], ["Ga", 0.6667, 0.8333, 0.2264], ["Ga", 0.5, 0.0, 0.2264], ["Ga", 0.6667, 0.3333, 0.2264], ["Ga", 0.8333, 0.6667, 0.2264], ["Ga", 0.8333, 0.1667, 0.2264], ["N", 0.1667, 0.6667, 0.2403], ["N", 0.3333, 1.0, 0.2403], ["N", 0.1667, 0.1667, 0.2403], ["N", 0.3333, 0.5, 0.2403], ["N", 0.5, 0.8333, 0.2403], ["N", 0.5, 0.3333, 0.2403], ["N", 0.6667, 0.6667, 0.2403], ["N", 0.8333, 1.0, 0.2403], ["N", 0.6667, 0.1667, 0.2403], ["N", 0.8333, 0.5, 0.2403], ["N", 0.0, 0.8333, 0.2403], ["N", 1.0, 0.3333, 0.2403], ["H", 0.3333, 1.0, 0.2625], ["H", 0.1667, 0.1667, 0.2625], ["H", 0.3333, 0.5, 0.2625], ["H", 0.5, 0.8333, 0.2625], ["H", 0.6667, 0.6667, 0.2625], ["H", 0.6667, 0.1667, 0.2625], ["H", 0.8333, 0.5, 0.2625], ["H", 0.0, 0.8333, 0.2625], ["H", 1.0, 0.3333, 0.2625], ["O", 0.8572, 0.1985, 0.9606], ["B", 0.5307, 0.5202, 0.7292], ["La", 0.6905, 0.2009, 0.6811], ["O", 0.9439, 0.9595, 0.9646], ["La", 0.7758, 0.6882, 0.7664], ["O", 0.2938, 0.6456, 0.6511], ["B", 0.0069, 0.6589, 0.9587], ["O", 0.7026, 0.8774, 0.7711], ["O", 0.1624, 0.5929, 0.6952], ["O", 0.8233, 0.3986, 0.7073], ["O", 0.8304, 0.8572, 0.9217], ["O", 0.4748, 0.0542, 0.9011], ["O", 0.1872, 0.3338, 0.9606], ["B", 0.1642, 0.5885, 0.665], ["La", 0.5913, 0.825, 0.8183], ["O", 0.0182, 0.5391, 0.9598], ["O", 0.8861, 0.7203, 0.6481], ["O", 0.2079, 0.2037, 0.9037], ["B", 0.9269, 0.5298, 0.8054], ["O", 0.5535, 0.4628, 0.7534], ["O", 0.1749, 0.3926, 0.8584], ["La", 0.2581, 0.2773, 0.7531], ["O", 0.7684, 0.0844, 0.8241], ["B", 0.71, 0.3964, 0.9318], ["O", 0.8196, 0.4896, 0.7851], ["O", 0.3923, 0.7749, 0.7107], ["O", 0.0077, 0.9743, 0.6504], ["O", 0.4935, 0.0286, 0.6527], ["O", 0.9191, 0.9427, 0.8749], ["La", 0.3649, 0.9962, 0.8567], ["O", 0.8197, 0.1061, 0.6508], ["O", 0.009, 0.8221, 0.7879], ["B", 0.8349, 0.9633, 0.8959], ["O", 0.8191, 0.2458, 0.8625], ["O", 0.0545, 0.5582, 0.7945], ["O", 0.3706, 0.2306, 0.7906], ["O", 0.3657, 0.7114, 0.8074], ["La", 0.2297, 0.8088, 0.7793], ["O", 0.9445, 0.677, 0.7303], ["B", 0.818, 0.8881, 0.9504], ["O", 0.1399, 0.2971, 0.7955], ["O", 0.0375, 0.5219, 0.6515], ["B", 0.0234, 0.9545, 0.7873], ["O", 0.5283, 0.6109, 0.8466], ["O", 0.1884, 0.8253, 0.83], ["O", 0.2259, 0.162, 0.7076], ["O", 0.6585, 0.4689, 0.9166], ["O", 0.6706, 0.8493, 0.6498], ["O", 0.7277, 0.7006, 0.8151], ["La", 0.9705, 0.4417, 0.7451], ["O", 0.2002, 0.3211, 0.6523], ["La", 0.0305, 0.1341, 0.692], ["La", 0.0908, 0.9741, 0.9235], ["La", 0.9121, 0.1296, 0.7781], ["O", 0.5977, 0.4488, 0.8266], ["La", 0.3145, 0.0237, 0.6878], ["O", 0.1661, 0.8674, 0.8941], ["La", 0.5866, 0.2621, 0.7848], ["O", 0.4289, 0.3123, 0.88], ["O", 0.6421, 0.3341, 0.958], ["O", 0.2876, 0.1204, 0.9592], ["O", 0.3403, 0.6524, 0.9613], ["O", 0.7933, 0.3563, 0.9174], ["B", 0.2586, 0.6725, 0.7177], ["O", 0.4025, 0.4896, 0.719], ["O", 0.6479, 0.6265, 0.7143], ["O", 0.2283, 0.1428, 0.8546], ["La", 0.4904, 0.6721, 0.6836], ["B", 0.3322, 0.3334, 0.6533], ["O", 0.6135, 0.1766, 0.8345], ["La", 0.609, 0.6696, 0.8964], ["B", 0.2877, 0.2192, 0.8793], ["La", 0.349, 0.3708, 0.8269], ["O", 0.7582, 0.2024, 0.7602], ["O", 0.9085, 0.1075, 0.9066], ["B", 0.6481, 0.5919, 0.8366], ["O", 0.3452, 0.2165, 0.6501], ["O", 0.9154, 0.544, 0.835], ["B", 0.0117, 0.848, 0.6592], ["O", 0.883, 0.6564, 0.9612], ["O", 0.9879, 0.9975, 0.8127], ["La", 0.3283, 0.8248, 0.9214], ["O", 0.1419, 0.8526, 0.6503], ["O", 0.7274, 0.9777, 0.6939], ["O", 0.0473, 0.0255, 0.7617], ["O", 0.0313, 0.2578, 0.7322], ["La", 0.7064, 0.3935, 0.8673], ["O", 0.4826, 0.5377, 0.9627], ["O", 0.1815, 0.8639, 0.7258], ["La", 0.1978, 0.6087, 0.8422], ["La", 0.002, 0.17, 0.8528], ["La", 0.4111, 0.3258, 0.9343], ["B", 0.7386, 0.9747, 0.6645], ["La", 0.677, 0.0943, 0.9235], ["O", 0.6897, 0.8492, 0.9609], ["La", 0.9684, 0.8004, 0.8428], ["O", 0.1318, 0.7906, 0.9591], ["O", 0.6899, 0.9118, 0.8895], ["O", 0.5159, 0.1114, 0.7138], ["La", 0.5805, 0.9735, 0.7435], ["La", 0.7993, 0.5648, 0.6867], ["O", 0.7407, 0.6226, 0.8632], ["B", 0.0476, 0.7959, 0.7172], ["O", 0.451, 0.4677, 0.6512], ["O", 0.6922, 0.3749, 0.6516], ["O", 0.4986, 0.9728, 0.9582], ["O", 0.4607, 0.9959, 0.7798], ["B", 0.3971, 0.5799, 0.9486], ["O", 0.3598, 0.7841, 0.8733], ["O", 0.0026, 0.8416, 0.6921], ["B", 0.7328, 0.1674, 0.8404], ["O", 0.2128, 0.6329, 0.7448], ["O", 0.3828, 0.5553, 0.9194], ["La", 0.0352, 0.3334, 0.9299]]}, "definitions": "The barrier for holes is the channel's valence edge less the insulator's, and that for electrons is the insulator's conduction edge less the channel's. By our own rule, the glass's valence edge passes over one filled level for every 20 anions, which in oxides usually puts it 0.2 to 0.7 eV under the highest, and with nitrogen can put it further. Its conduction edge passes over up to as many empty levels that are spread over fewer than ten atoms.", "run_times": ["r²SCAN and HSE06 on the channel's crystal (4 atoms): 11 s on 16 vCPUs (Intel Xeon).", "melt, quench and vibrations of the glass with PET-MAD, 6 runs (100 atoms): 2,052 to 2,520 s each on 4 vCPUs (AMD EPYC).", "r²SCAN relaxation of the glass in the DFT code, 6 runs (100 atoms): 241 to 827 s each on 16 vCPUs (AMD EPYC).", "levels of the glass in the DFT code, once with HSE06 and twice with dielectric-dependent PBE0, 6 runs (100 atoms): 228 to 467 s each on 16 vCPUs (AMD EPYC).", "melt and quench of the insulator on the channel with PET-MAD, 10 runs (282 atoms): 700 to 1,609 s each on 16 vCPUs (AMD EPYC, Intel Xeon).", "r²SCAN relaxation of the stack in the DFT code, 10 runs (372 atoms): 352 to 2,096 s each on 16 vCPUs (AMD EPYC, Intel Xeon)."]}